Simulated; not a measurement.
{"formula": "RbKPuBr6", "space_group": "P-31c", "property": "effective masses", "method": {"name": "r²SCAN+rVV10 without spin–orbit coupling or phonons, as the bare bands' conductivity masses, averaged over each edge's carriers at 300 K", "program": "The DFT code and BoltzTraP2 26.3.1"}, "notes": ["A carrier's mass is the harmonic mean over directions.", "The distance to the next band is the least at one k-point, among the states within 0.1 eV of the edge.", "The masses are averaged over magnetic domains.", "A density-of-states mass is that of one band with both spins which would hold as many carriers.", "The moments are held in their order, which a real crystal may have lost at 300 K. Another order, even of nearly the same energy, can halve or double a heavy mass.", "Values are capped at 50 mₑ. A heavier mass is only rough, and the interpolation's noise can make it far too light.", "In reality an actinide's 5f bands are much changed by spin–orbit coupling and by correlation, which are left out, so the figures for any edge that is made of them are only a rough guide.", "Coordinates of k are in the reciprocal axes of the conventional cell.", "The remaining notes are on the crystal's structure and ground state.", "A partly filled 5f shell has several states in r²SCAN, and a calculation can end in one that is up to 0.1 eV per atom above the lowest, with another gap and another ranking of the magnetic orders.", "r²SCAN puts the filled 5f levels of plutonium too high and the empty ones too low, so the real gap may be much wider than r²SCAN's, as it was by 1.5 to 2 eV in our tests of three dioxides.", "r²SCAN+rVV10 can choose the wrong magnetic order, or give one to a crystal that really has none."], "caution": "Some of these results are doubtful; see the notes after them.", "structure": {"cell": {"a": 8.042, "c": 12.793}, "sites": [["Rb", "2b", 0, 0, 0], ["K", "2c", "1/3", "2/3", 0.25], ["Pu", "2d", "2/3", "1/3", 0.25], ["Br", "12i", 0.0467, 0.3898, 0.627]], "relaxed_in": "r²SCAN+rVV10", "starting_structure": "a calculated one from the Alexandria database"}, "values": {"electron_mass_mₑ": "over 50", "electron_masses_by_direction_mₑ": {"in the ab plane": "over 50", "along c": "over 50"}, "electron_density_of_states_mass_mₑ": 15, "effective_density_of_conduction_states_at_300_K_per_cm3": 1.4e+21, "conduction_bottom_at": "near k = (0.44, −0.22, 0.33)", "distance_to_the_next_conduction_band_of_its_spin_eV": 0.0, "distance_to_the_conduction_bottom_of_the_other_spin_eV": 1.12, "hole_mass_mₑ": 3.9, "hole_masses_by_direction_mₑ": {"in the ab plane": 8.0, "along c": 2.0}, "hole_density_of_states_mass_mₑ": 4.5, "effective_density_of_valence_states_at_300_K_per_cm3": 2.4e+20, "valence_top_at": "Γ", "distance_to_the_next_valence_band_of_its_spin_eV": 0.0, "distance_to_the_valence_top_of_the_other_spin_eV": 0.32}, "ground_state": {"method": "r²SCAN+rVV10", "program": "dft", "energy_above_hull_meV_per_atom": 49, "magnetic_order": "ferromagnetic", "kind_of_order_is_decided_in_this_method": false}, "notes_on_the_results": {"notes": ["Electrons, whose edge lies at a point near k = (0.44, −0.22, 0.33): 67 mₑ in the ab plane and 190 along c, with a harmonic mean of 86. Their density-of-states mass, that of one band with both spins which would hold as many carriers as all their valleys do, is 14.5 mₑ. At the edge's own wavevector, the next band of its spin lies 0.02 eV higher. Among the states within 0.1 eV of the edge, that vertical distance falls to zero. The other spin's edge lies about 1.12 eV higher.", "The gap of these bands, 1.02 eV, is well under HSE06's, 2.19, so their edges may be other states than the real ones, or have other shapes.", "The remaining notes are on the crystal's structure and ground state.", "The ground state's moments on plutonium are the spins alone, without the orbital moments that spin–orbit coupling brings. The real moments on plutonium, and their order, may be quite different, or they may vanish.", "The magnetic order is undecided, since the lowest states are too close to rank with confidence.", "A distortion to a lower symmetry strains the crystal by up to 1.2% and shifts atoms by up to 0.04 Å, which is averaged out in the structure that is given."], "on_the_method": {"known_error": "We have no test on magnets or on bands as narrow as its electrons' and holes', whose masses depend strongly on the functional, and whose real carriers often hop as small polarons."}}, "run_times": {"this_property": ["r²SCAN+rVV10 single point with band energies, 6 runs (18 atoms, 60 k-points, spin-polarised): from 1.9 min (bands at 1 k-point) to 19 min (bands at 320 k-points) on 16 vCPUs, summing to 40 min.", "BoltzTraP2, band interpolation and Boltzmann transport (18 atoms, 19 bands, 456 irreducible k-points): 4 s on 4 vCPUs (AMD EPYC).", "Together these used 11 vCPU-hours."]}}